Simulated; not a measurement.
{"formula": "Na4MgGe2Se6", "space_group": "C2", "property": "elastic stiffness", "method": {"name": "r²SCAN, from the stresses under strains of about 1% with the atoms relaxed, at 0 K", "program": "dft", "known_error": "In our tests of r²SCAN on semiconductors and insulators without moments, the bulk modulus was typically 6% from the measured one (167 crystals), and the shear modulus 4%, mostly too high (57)."}, "notes": ["The constants are the independent ones, in Voigt's notation, with x along a and y in the plane of a and b.", "The first three moduli are a polycrystal's, as Hill's means of Reuss's and Voigt's bounds, and they give the sound speeds and the Debye temperature. The hydrostatic bulk modulus is a single crystal's, in the limit of zero pressure. The minimum conductivity is Cahill's estimate of what vibrations alone would carry in the same solid fully disordered, at high temperature, and isn't the crystal's.", "An elastically stable crystal can still have unstable vibrations.", "The remaining notes are on the crystal's structure and ground state.", "The gap in r²SCAN is typically 20 to 30% too narrow, by our tests."], "structure": {"cell": {"a": 7.74, "b": 11.987, "c": 7.103, "beta": 106.85}, "sites": [["Na", "2a", 0, 0, 0], ["Na", "2a", 0, 0.3093, 0], ["Na", "2a", 0, 0.6753, 0], ["Na", "2b", 0, 0.8465, 0.5], ["Mg", "2b", 0, 0.485, 0.5], ["Ge", "4c", 0.1627, 0.1617, 0.5562], ["Se", "4c", 0.2255, 0.504, 0.2507], ["Se", "4c", 0.2292, 0.6507, 0.7207], ["Se", "4c", 0.2326, 0.3313, 0.7354]], "relaxed_in": "r²SCAN", "starting_structure": "a calculated one from the Materials Project"}, "values": {"bulk_modulus_GPa": 30.1, "shear_modulus_GPa": 19.9, "young_modulus_GPa": 48.8, "poisson_ratio": 0.23, "elastically_stable": true, "elastic_constants_GPa": {"C11": 63.4, "C12": 15.5, "C13": 17.2, "C22": 62.6, "C23": 14.6, "C33": 51.4, "C44": 16.8, "C55": 21.1, "C66": 19.3, "C15": -0.6, "C25": 2.8, "C35": -0.1, "C46": 2.5}, "density_g_per_cm3": 3.87, "hydrostatic_bulk_modulus_GPa": 29.9, "bulk_modulus_bounds_GPa": [29.9, 30.2], "shear_modulus_bounds_GPa": [19.6, 20.1], "universal_anisotropy_index": 0.14, "bulk_over_shear_modulus": 1.52, "young_moduli_along_x_y_z_GPa": [55.7, 56.1, 44.9], "linear_compressibilities_along_x_y_z_per_TPa": [9.59, 10.6, 13.2], "longitudinal_sound_speed_km_per_s": 3.82, "transverse_sound_speed_km_per_s": 2.26, "mean_sound_speed_km_per_s": 2.51, "debye_temperature_K": 258, "minimum_lattice_thermal_conductivity_W_per_m_K": 0.55}, "ground_state": {"method": "r²SCAN", "program": "dft", "energy_above_hull_meV_per_atom": 0, "magnetic_order": "none"}, "run_times": {"this_property": ["r²SCAN relaxation in a fixed cell for the elastic constants, 9 runs (13 atoms, 4×4×4 k-mesh): from 17 s (3 steps) to 42 s (5 steps) on 16 vCPUs (AMD EPYC), summing to 4.0 min."]}}